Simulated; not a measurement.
{"formula": "YScPd2Al4", "space_group": "Amm2", "property": "relaxed structure and formation energy", "method": {"name": "r²SCAN", "program": "dft", "known_error": "On alloys and other crystals with few anions or none in our tests, it missed measured formation enthalpies by 0.05 eV per atom and volumes by 1.5% on average. Its competing phases and elements may have used any of our builds. Put on one zero, their energies agreed within 0.13 meV per atom in nine of ten, but about one magnetic run in fifty ended in another state."}, "notes": ["A learned potential took the relaxation's first steps, and DFT finished it. No distortion of lower symmetry was looked for, except any that an order of spins or orbitals brings, so the crystal may be unstable against one.", "The hull is built from a list of measured and predicted phases of these elements, in the same method. Most of those were relaxed by a learned potential and then loosely by DFT, which in a few left the potential's cell as it was.", "In our tests the cohesive energies of 22 transition metals missed by 0.4 eV per atom on average, and a compound carries its elements' errors in proportion.", "The states at the Fermi level are averaged over about 0.1 eV.", "A label such as Pd1 counts that element's sites, in the structure's order.", "Our list of phases has no other structure of this formula, so none was compared."], "structure": {"cell": {"a": 6.828, "b": 4.251, "c": 9.979}, "sites": [["Y", "2a", 0, 0, 0], ["Sc", "2b", 0.5, 0, 0.1446], ["Pd", "2a", 0, 0, 0.2821], ["Pd", "2b", 0.5, 0, 0.865], ["Al", "4c", 0.2033, 0, 0.711], ["Al", "4c", 0.3061, 0, 0.4294]], "relaxed_in": "r²SCAN", "before_relaxation": {"source": "a calculated one from the Open Quantum Materials Database", "space_group": "Amm2", "cell": {"a": 6.847, "b": 4.26, "c": 9.998}, "sites": [["Y", "2a", 0, 0, 0], ["Sc", "2b", 0.5, 0, 0.1459], ["Pd", "2a", 0, 0, 0.2831], ["Pd", "2b", 0.5, 0, 0.8653], ["Al", "4c", 0.2035, 0, 0.7099], ["Al", "4c", 0.3061, 0, 0.4324]]}}, "values": {"formation_energy_eV_per_atom": -0.816, "energy_above_hull_meV_per_atom": 10, "cohesive_energy_eV_per_atom": 4.66, "band_gap_eV": 0.0, "states_at_fermi_level_per_eV_per_atom": 0.43, "unenhanced_sommerfeld_coefficient_mJ_per_K2_per_mol_of_atoms": 1.02, "density_g_per_cm3": 5.21, "volume_Å3_per_atom": 18.1, "magnetic_order": "none", "dimensions_of_bonding": 3, "is_polar": true, "nearest_neighbours_Å": {"Pd–Al": 2.54, "Sc–Pd": 2.79, "Y–Pd": 2.81}, "neighbours": {"Y": "3 Pd (1 at 2.81 and 2 at 3.04 Å) and 10 Al (4 at 3.06, 2 at 3.20 and 4 at 3.30 Å)", "Sc": "3 Pd (1 at 2.79 and 2 at 3.06 Å) and 10 Al (4 at 3.01, 2 at 3.14 and 4 at 3.30 Å)", "Pd1": "6 Al (2 at 2.56 and 4 at 2.64 Å) and 3 Y (1 at 2.81 and 2 at 3.04 Å)", "Pd2": "6 Al (2 at 2.54 and 4 at 2.58 Å) and 3 Sc (1 at 2.79 and 2 at 3.06 Å)", "Al1": "3 Pd (1 at 2.54 and 2 at 2.64 Å), 4 Al (1 at 2.78, 1 at 2.90 and 2 at 3.12 Å), 2 Sc at 3.01 Å and 3 Y (1 at 3.20 and 2 at 3.30 Å)", "Al2": "3 Pd (1 at 2.56 and 2 at 2.58 Å), 4 Al (1 at 2.65, 1 at 2.90 and 2 at 3.12 Å), 2 Y at 3.06 Å and 3 Sc (1 at 3.14 and 2 at 3.30 Å)"}, "shortest_distances_of_other_pairs_Å": {"Y–Sc": 3.71}, "lowest_mixture_of_other_formulas": [{"formula": "YPd2Al3", "space_group": "P6/mmm", "share_of_atoms": 0.375, "formation_energy_eV_per_atom": -0.902, "structure_is_by_analogy": true}, {"formula": "Y3Pd2Al7", "space_group": "R-3m", "share_of_atoms": 0.25, "formation_energy_eV_per_atom": -0.747, "structure_is_from": "Alexandria"}, {"formula": "Sc6Pd5Al7", "space_group": "P6_3/mcm", "share_of_atoms": 0.188, "formation_energy_eV_per_atom": -0.864, "structure_is_by_analogy": true}, {"formula": "Sc2PdAl3", "space_group": "P6_3/mmc", "share_of_atoms": 0.188, "formation_energy_eV_per_atom": -0.743, "structure_is_from": "OQMD"}], "energy_above_that_mixture_meV_per_atom": 10}, "notes_on_the_results": {"notes": ["The formation energy is relative to hcp Y (ferromagnetic in r²SCAN, unlike the real metal; the moments lower that metal by about 40 meV per Y atom), hcp Sc (ferromagnetic in r²SCAN, unlike the real metal; the moments lower that metal by about 40 meV per Sc atom), fcc Pd (ferromagnetic in r²SCAN, unlike the real metal; the moments lower that metal by about 10 meV per Pd atom) and fcc Al.", "No lower state came from starting with parallel or opposed spins."]}, "run_times": {"relaxation_and_ground_state": ["The learned potential PET-MAD, first guess at the structure, which DFT may not use (8 atoms): 11 s on 4 vCPUs (Intel Xeon).", "r²SCAN single point, 8 runs (8 atoms): from 10 s (72 k-points, spin-polarised) to 22 s (600 k-points) on 4 vCPUs (AMD EPYC), summing to 2.0 min.", "r²SCAN single point, 4 runs (16 atoms, spin-polarised, light settings): from 13 s (120 k-points) to 21 s (150 k-points) on 16 vCPUs (AMD EPYC), summing to 69 s.", "r²SCAN relaxation (8 atoms, 300 k-points, 6 steps): 11 s on 16 vCPUs (AMD EPYC).", "r²SCAN single point with band energies (8 atoms, 288 k-points, bands at 261 k-points): 11 s on 16 vCPUs (AMD EPYC).", "Together these used 33 vCPU-minutes."]}}